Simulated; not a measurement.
{"formula": "CaSbAs", "space_group": "Cmcm", "property": "optical response and colour of a metal", "method": {"name": "r²SCAN+rVV10", "program": "dft", "known_error": "In our tests on 21 metals, its reflectance near 633 nm missed the measured one by 4 percentage points in the median, but by 19 to 28 in copper, TiN and AuAl₂, and in an earlier test by 38 in VN."}, "notes": ["The spectrum is that of independent particles, without local fields or spin–orbit coupling. The free electrons' damping isn't calculated, but taken as 0.1 eV. The transitions between bands are smeared by 0.1 eV, and their lifetimes, which would smooth peaks and dips, are left out.", "The lowest plasmon is taken as the first energy at which ε₁ rises through zero with an ε₂ under 2, or under 5 if that zero is sharp. The strongest peak of energy loss can lie far higher. Over 8 eV ε₁ often grazes zero, so the plasmon can be many eV wide, and another zero could have counted. Its energy hasn't been tested against measurement."], "structure": {"cell": {"a": 4.306, "b": 16.96, "c": 4.191}, "sites": [["Ca", "4c", 0, 0.0974, 0.25], ["Sb", "4c", 0, 0.7435, 0.25], ["As", "4c", 0, 0.4573, 0.25]], "relaxed_in": "r²SCAN+rVV10", "starting_structure": "a calculated one from the Alexandria database"}, "values": {"unscreened_plasma_energy_of_free_electrons_eV": 5.13, "least_unscreened_plasma_energy_over_polarisations_eV": 1.45, "polarisation_of_plasmon_and_onset": "along a", "lowest_plasmon_eV": 15.08, "interband_onset_eV": null, "reflectance_percent": {"450 nm": 44, "550 nm": 58, "633 nm": 62, "650 nm": 63}, "permittivity_at_633_nm": {"ε1": -8.0, "ε2": 9.0}, "dip_in_reflectance": {"wavelength_nm": 410, "reflectance_percent": 39}, "interband_ε2": {"0.5 eV": 44, "0.75 eV": 39, "1 eV": 32, "1.25 eV": 20, "1.5 eV": 14, "2 eV": 8.0, "3 eV": 8.0, "5 eV": 8.8}, "plasmonic_quality_−ε1/ε2_at_633_nm": 0.89, "colour_CIELAB": {"L*": 81, "a*": -2, "b*": 13, "C*": 13}, "sunlight_absorbed_by_an_opaque_piece_percent": 39, "daylight_through_a_10_nm_film_percent": 41, "width_of_hyperbolic_range_eV": 1.54, "absorption_of_a_small_sphere_in_water_um2_per_um3": {"400 to 700 nm": 22, "700 to 1350 nm": 3.1}, "mean_interband_ε2_from_800_to_2500_nm": 29}, "ground_state": {"method": "r²SCAN+rVV10", "program": "dft", "energy_above_hull_meV_per_atom": 60, "magnetic_order": "none"}, "notes_on_the_results": {"notes": ["A reflectance is a flat surface's at normal incidence, and the colour is that of its mirror reflection in daylight. They and ε are means over polarisations. The film is free-standing, and the sunlight is AM1.5G. The sphere is far smaller than the wavelength, and a value for a range is a mean over photon energy. The dip is the lowest clear local minimum from 390 to 750 nm, and its place is only rough.", "The crystal is so anisotropic that the film is calculated from the whole tensor of ε, and not from its mean. The film's value is the daylight that passes through flat grains which are much wider than the wavelength, averaged over all their orientations, for unpolarised light that falls face on. A single crystal 10 nm thick would pass 27 to 55%, depending on its orientation. A film whose grains are far smaller than its thickness would pass 41%, by Bruggeman's effective medium. We haven't tested either model of the grains against a measured film, and grains of a size between them can give a value outside both.", "The free electrons' plasma energy is 5.13 eV (6.3 along a, 1.5 along b and 6.1 along c). The plasmon is given for light polarised along a, where the crystal conducts best. That polarisation's ε₁ first rises through zero at 2.87 eV, but with an ε₂ of 3.5 that is too damped to count as a plasmon. With such a loss a zero counts only if its width is under a fifth of its energy, and this one's width is 0.66 eV. The lowest zero that is sharp, or has little loss, is the plasmon at 15.08 eV.", "Up to 8 eV, the mean ε₂ of the transitions between bands has a local peak of 11 at 3.6 eV. For light polarised along a, the ε₂ of the transitions between bands is already over 1 at 0.3 eV, the lowest energy that is looked at, so no onset is given. A clear window, in which it stays under 1 just above the plasmon, is looked for only where the plasmon lies under 5 eV.", "At 633 nm, by axis, ε is −11 + 5.7i along a, 8.0 + 6.2i along b and −21 + 15i along c. Depending on the polarisation, it reflects 77% along a, 30% along b and 79% along c, a contrast of 50 points by the unrounded values.", "Between 0.5 and 5 eV, a small sphere of it in water absorbs with its most prominent peak at 2.59 eV, where its cross-section for each volume is 36 μm² per μm³ and ε is −2.9 + 3.4i for the polarisation that absorbs most. By 5 eV that cross-section has risen further, to 57. The sphere's plasmon needs ε₁ near −3.5 and a small ε₂.", "From 1.00 eV to 2.54 eV the crystal is hyperbolic: ε₁ is negative for one polarisation and positive for another, and in both larger in size than ε₂. The loss matters least at 1.24 eV, where ε is −40 + 17i along a, 11 + 4.7i along b and −35 + 42i along c. Its lower end is set by the negative ε₁, and just beyond it ε is −42 + 43i along a. Its upper end is set by the negative ε₁, and just beyond it ε is −3.3 + 3.4i along a."]}, "run_times": {"this_property": ["r²SCAN+rVV10 single point with independent-particle optics (6 atoms, 384 k-points, 192-point k-mesh for the optics, 94 bands, k·p interpolation between the k-points): 47 s on 4 vCPUs (AMD EPYC)."]}}